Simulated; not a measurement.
{"formula": "ZrAuIn", "space_group": "F-43m", "property": "point defect", "of": {"defect": "B on In's site"}, "method": {"name": "HSE06 supercell at one k-point, with the atoms held where r²SCAN left them after a search in PBEsol, and corrected for its size", "program": "VASP 6.6.1, with our DFT code for the band gap and the permittivities, and pydefect 0.10.1 for the correction"}, "notes": ["An electron that might trap itself beside it wasn't sought. Only the nearest neighbours are listed, so longer bonds may be left out.", "The remaining notes are on the crystal's structure and ground state.", "In an intermetallic compound, boride, carbide or silicide of a transition metal, the gap in r²SCAN can be too wide as well as too narrow.", "With spin–orbit coupling a gap in r²SCAN is usually too narrow, so it needn't be nearer the real one than the gap without."], "structure": {"cell": {"a": 6.467}, "sites": [["Zr", "4a", 0, 0, 0], ["Au", "4c", 0.25, 0.25, 0.25], ["In", "4b", 0.5, 0.5, 0.5]], "relaxed_in": "r²SCAN", "starting_structure": "a calculated one from the Materials Project"}, "values": {"host_band_gap_eV": 0.68, "stable_charges": [0], "transition_levels": []}, "ground_state": {"method": "r²SCAN", "program": "our DFT code", "energy_above_hull_meV_per_atom": 0, "magnetic_order": "none"}, "notes_on_the_results": {"notes": ["Charges from +2 to −2 were calculated, in a supercell of 48 atoms whose images lie 11.2 Å apart. There, at one mean-value k-point, away from Γ, VASP relaxed 16 defect structures with PBEsol, and then, with r²SCAN, the best at each charge that the defect held. A relaxation stops, often at its first step in the second functional, once it is predicted to gain under 4 meV more in the first or 8 meV in the second, and that gain is counted. One that runs out of steps may have up to 50 meV left. The size correction (after Kumagai and Oba) uses a static permittivity of 24.", "VASP then ran HSE06 on three of the defect's structures and on the perfect cell, with the atoms held. Those are the states that were stable in r²SCAN or might become so, and the hybrid hasn't tested any other charge. The valence-band top is the perfect cell's highest level, moved by r²SCAN's step from its k-point to the true top, and the gap of 0.7 eV is HSE06's by our DFT code. These values leave out spin–orbit coupling, which narrows the ground state's gap by 0.12 eV.", "The defect is neutral at every Fermi level, with no level found in the gap. No positive state was found to be stable in the gap (though the crossing (+1/0) lies only 0.06 eV inside the valence band). No negative state was found to be stable in the gap.", "Counting from the valence-band top, the study from r²SCAN's energies, in the same gap, has no level in the gap.", "At a charge of 0, it has 4 Au at 2.63 to 2.67 Å and 6 Zr at 3.16 to 3.19 Å, where In had 4 Au at 2.80 Å and 6 Zr at 3.23 Å."], "on_the_method": {"known_error": "This sort of defect wasn't checked systematically, but donors' levels deeper than 0.1 eV were 0.3 eV from measured ones on average, and anion vacancies' 0.5 eV."}}, "run_times": {"this_property": ["Our DFT code, r²SCAN single point (3 atoms, 5×5×5 k-mesh): 4 s on 4 vCPUs (AMD EPYC).", "Our DFT code, HSE06 single point with band energies (3 atoms, 6×6×6 k-mesh, bands at 1 k-point): 14 s on 16 vCPUs (AMD EPYC).", "Our DFT code, r²SCAN single point with band energies (3 atoms, 7×7×7 k-mesh, bands at 4 k-points): 5 s on 4 vCPUs (AMD EPYC).", "Our DFT code, r²SCAN DFPT Γ-point phonons, permittivity and Born charges with their ground state (3 atoms, 8×8×8 k-mesh, further k-points of its own for the field's response): 15 s on 4 vCPUs (Intel Xeon 6975P-C).", "pydefect, finite-size charge corrections, 17 runs: 2 s each on 4 vCPUs, summing to 34 s.", "Its runs, timed or not, include those on the perfect crystal, and the semilocal search for the defect's structures."]}}